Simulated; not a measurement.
{"formula": "BiAlBr6", "space_group": "P-1", "property": "large polarons", "method": {"name": "r²SCAN+rVV10, by Fröhlich's model and Feynman's solution of it, from the band masses, the Born charges and the vibrations at Γ, with the response to a field in r²SCAN", "program": "dft", "known_error": "In our tests on six simple semiconductors and halides, the electrons' coupling lay within 20% of the value that follows from measurements in five (listed by Devreese, arXiv:cond-mat/0004497) and was half of it in CuCl (whose measured phonon we took from memory), and holes, edges of d or f bands and compounds of Pb, Bi or Po weren't tested."}, "notes": ["Spin–orbit coupling is left out. Where an edge is made of the levels of Bi or Br, other than s levels, it can change that carrier's mass severalfold, and the other values change with the mass.", "Masses are in electron masses, at the polar phonons' energy from each band edge, and α is the Fröhlich coupling. The model leaves out short-range forces, which can trap a carrier whatever its α.", "The remaining notes are on the crystal's structure and ground state.", "Without spin–orbit coupling, the gap in r²SCAN+rVV10 of a compound of Pb, Bi or Po can be far wider than the real one, as it is in PbTe and Bi₂Te₃.", "With spin–orbit coupling a gap in r²SCAN+rVV10 is usually too narrow, so it needn't be nearer the real one than the gap without."], "values": {"electron_frohlich_coupling": 3.88, "electron_polaron_binding_meV": 68, "electron_polaron_mass_m_e": 2.6, "hole_frohlich_coupling": null, "hole_polaron_binding_meV": null, "hole_polaron_mass_m_e": null, "mean_longitudinal_polar_phonon_meV": 17}, "structure": {"cell": {"a": 7.604, "b": 7.715, "c": 9.662, "alpha": 103.99, "beta": 102.38, "gamma": 100.58}, "sites": [["Bi", "2i", 0.0196, 0.1968, 0.2075], ["Al", "2i", 0.2253, 0.3198, 0.6563], ["Br", "2i", 0.0869, 0.7588, 0.4597], ["Br", "2i", 0.2033, 0.9328, 0.0936], ["Br", "2i", 0.2102, 0.469, 0.1444], ["Br", "2i", 0.3194, 0.6314, 0.7926], ["Br", "2i", 0.3186, 0.1559, 0.8154], ["Br", "2i", 0.3672, 0.2589, 0.464]], "relaxed_in": "r²SCAN+rVV10", "starting_structure": "a measured one from the Crystallography Open Database"}, "ground_state": {"method": "r²SCAN+rVV10", "program": "dft", "energy_above_hull_meV_per_atom": 1, "magnetic_order": "none"}, "notes_on_the_results": {"notes": ["ε∞ is 3.86 and ε₀ is 8.44, and 1/ε∞ − 1/ε₀, as a mean over directions, is 0.132. The longitudinal polar modes that screen most lie between 7 and 49 meV. One mean stands for them only roughly.", "Electrons, at Γ: the conductivity mass is 0.87, and α uses ⟨√m⟩² = 1.0. Summed over the polar modes, α is 3.88, and with a mean phonon of 17 meV the length √(ħ/2mω) is 15.1 Å. The polaron is bound by 68.2 meV, and its mass is 2.6. With the band's anisotropy, the coupling adds to the polaron's mass, to first order, as α = 4.85 would in a round band. By direction and band, the masses run from about 0.44 to 2.3 or more, so one mass stands for them only roughly.", "Holes, at Γ: the conductivity mass is 2.5, and α uses ⟨√m⟩² = 3.1. Summed over the polar modes, α is 6.68, and with a mean phonon of 17 meV the length √(ħ/2mω) is 8.6 Å. The polaron is bound by 127 meV, and its mass is 69. With the band's anisotropy, the coupling adds to the polaron's mass, to first order, as α = 10.20 would in a round band. By direction and band, the masses run from about 0.86 to 15 or more, so one mass stands for them only roughly. The polaron's binding and mass are unsure, since so strongly coupled a carrier may well trap itself and hop, which a large polaron's model doesn't describe. None of these numbers for the holes counts as a value, since in r²SCAN+rVV10 another valley, or a flat stretch of the band, lies within 0.05 eV of their edge, and the model leaves that out.", "Each band within 0.12 eV of an edge is calculated out to 0.4 Å⁻¹ from it, and interpolated smoothly between the calculated directions. The conductivity mass is from the carriers' mean squared speed in those bands, by Boltzmann's weights. Their kT is set to two fifths of the phonons' energy, so that a parabolic band's current would be carried at that energy.", "For the coupling and the range of masses, a band is taken as a parabola in each direction, which understates α and the polaron's mass where it flattens further out. Where it doesn't reach the phonons' energy, the parabola is fitted where it comes nearest to that, and is rough. In the coupling, a split-off band counts by its Boltzmann factor at 300 K, or is left out if it's over 0.04 eV away and flat in some direction. A polaron's mass is the conductivity mass times the factor that Feynman's whole solution gives for the ellipsoid that best fits its band."]}, "run_times": {"this_property": ["r²SCAN+rVV10 finite-difference Γ-point phonons with their ground state (16 atoms, 18 k-points): 2.5 min on 16 vCPUs (AMD EPYC).", "r²SCAN DFPT permittivity and Born charges with their ground state (16 atoms, 18 k-points, further k-points of its own for the field's response): 40 s on 16 vCPUs (AMD EPYC).", "r²SCAN+rVV10 single point with band energies (16 atoms, 18 k-points, bands at 189 k-points): 19 s on 16 vCPUs (AMD EPYC).", "Together these used 57 vCPU-minutes."]}}